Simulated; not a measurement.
{"title": "BH₃(g) + H* → BH₂* + H₂(g), at a surface Si atom on H-covered Si(001)-2×1, with one C atom just under the site", "sort": "exchange with a surface group", "process": "epitaxy on Si from the vapour, or its doping, pretreatment or contamination", "equation": "BH₃(g) + H* → BH₂* + H₂(g)", "surface": "H-covered Si(001)-2×1, with one C atom just under the site: rows of dimers, eight to a cell. Each dangling bond bears H. The site is a surface Si atom. In the equation, * marks a group on the surface.", "molecules": ["borane"], "series": [{"series": "exchange with a surface group, as a guest atom changes (reaction: BH₃(g) + H* → BH₂* + H₂(g); crystal: Si; face: (001)-2×1; cover of the other sites: H; at a surface Si atom)", "what_changes": "a guest atom", "here": "with one C atom just under the site"}, {"series": "exchange with a surface group, as the reaction changes (crystal: Si; face: (001)-2×1; cover of the other sites: H; a guest atom: with one C atom just under the site; at a surface Si atom)", "what_changes": "the reaction", "here": "BH₃(g) + H* → BH₂* + H₂(g)"}], "method": {"slab": "The slab has 7 atomic layers, and was built at the bulk's r²SCAN+rVV10 lattice constants. Its lowest two layers are held, as is the underside's ending of H. The top's reconstruction and cover were chosen, and weren't tested against others. For this record DFT relaxed all but the 64 held atoms of the slab's 160 (Si₁₁₁CH₄₈), in a periodic cell of 15.37 by 15.37 Å at 90° (2.36 nm²) that is 27.5 Å high.", "dft": "Plane-wave PAW DFT in our DFT code, with a cutoff of 510 eV (around which the plane waves fade out), the single k-point (0.25, 0.25), Gaussian smearing of 0.02 eV and a dipole correction. Each gas is one molecule in a box, at the same cutoff. Structures were converged on r²SCAN+rVV10's own forces, to 0.03 eV/Å unless a doubt says otherwise, by our optimiser, in which a learned potential only chooses the next point. Each energy is then a single point with a search for lower electronic states, magnetic ones included. The values in HSE06-D3(BJ), rev-vdW-DF2, RPBE and ωB97M-V are such single points on r²SCAN+rVV10's structures, and not those methods' own minima or saddles. RPBE has no dispersion term, so can put a state that dispersion binds, as it does a large adsorbed molecule, far too high.", "search": "Paths were searched with the potential PET-MAD (PET-MAD-S 1.6, learned from r²SCAN without spin), with D3(BJ) added. From 1 choice of reacting atoms it relaxed 112 poses with the bonds half made, tried to climb from 16 of them to saddles, and drove the bonds from 10 other starts, and found 3 paths, repeats included. 2 of the lowest paths were then tried in DFT. The record gives one that runs downhill from the gas if there is one, and otherwise the lowest, preferring those without side reactions. Each saddle has a negative curvature in DFT, and was followed down on both sides. A lower path, or another reaction altogether, may exist. Any barrier between the gas and the path's start wasn't searched for in DFT.", "clusters": "A value “on a cluster” is the slab's in ωB97M-V, plus the named method's less ωB97M-V's on CH19BSi8, which is cut from each structure around the reacting atoms, with H on its 12 cut bonds. A gas is its own cluster. Those runs are our DFT code's, all-electron and scalar-relativistic, with the functionals in x2c-TZVPPall with added diffuse functions, and with no counterpoise correction. CCSD(T) is on restricted Hartree–Fock orbitals, with a frozen core and frozen natural orbitals, in x2c-TZVPPall, and MP2 adds the step to x2c-QZVPPall with diffuse functions, without extrapolating. Whatever the cluster leaves out, such as most of a molecule's binding by dispersion, stays the hybrid's. As a test of the cut, the change from r²SCAN+rVV10 to ωB97M-V in the reaction energy differs by 0.02 eV between cluster and slab, or 9% of that value.", "zero_point_terms": "They are harmonic, from the vibrations of 10 atoms at and around the reacting bonds, with all the others held. Each is for r²SCAN+rVV10's own states, and needn't suit a method whose value is between others.", "warnings": "The optimiser's points go through the program's interface for dynamics, which can warn of a trajectory's energy whenever the search jumps to an unrelated structure. A real change of electronic state at a given structure shows against its single point, and is then listed as a doubt."}, "known_errors": ["This sort of step hasn't been checked against measurements. Where 17 of our saddles' energies from the gas were set against experiments, mostly for small molecules on silicon and metals, r²SCAN+rVV10 was off by 0.38 eV on average (70% of their mean size), and too low in 16. On the same structures the error was 0.30 eV (55%) in rev-vdW-DF2, 0.28 eV (51%) in RPBE.", "In 94 random steps of this kind, a second search with two to four times the tries found a path more than 0.1 eV lower, or one with no barrier, in 6, where barriers averaged 1.0 eV. Six slower ones hadn't ended, and neither search can find a mechanism that wasn't among its routes.", "On our structures, mostly of non-metals, VASP's single points repeated 133 of r²SCAN+rVV10's barriers to 0.008 eV on average (1% of their mean size), and 159 reaction energies to 0.012 eV (1%). A finer k-mesh moved such values by under 0.01 eV on average (under 1%), and by 0.17 eV at most.", "Energies are electronic ones, extrapolated to no smearing, with no zero-point, thermal or entropy terms and no spin–orbit coupling. They hold for this slab and coverage, and the slab's size wasn't varied for this case."], "doubts": ["Some of these results are doubtful; see the notes after them."], "reacting_bonds": {"site_and_mechanism": "the two bonds swap partners", "bonds_to_form": ["B161–Si11", "H162–H159"], "bonds_to_break": ["B161–H162", "Si11–H159"]}, "outcome": "One saddle was found on the path.", "values": [{"quantity": "barrier, for a later part of the step", "definition": "The energy of the saddle less that of the path's start.", "eV": {"r²SCAN+rVV10": 0.45, "CCSD(T) on a cluster": 0.22, "HSE06-D3(BJ)": 0.49, "rev-vdW-DF2": 0.35, "RPBE": 0.33, "ωB97M-V": 0.31}, "agreement": "The slab's 4 methods with dispersion span 0.18 eV, or 40% of r²SCAN+rVV10's value.", "zero_point_term_to_add_eV": {"r²SCAN+rVV10": -0.14}}, {"quantity": "saddle's energy from the gas, for a later part of the step", "definition": "The energy of the saddle less that of the reactants apart. It's negative where the saddle lies below the gas's level.", "eV": {"r²SCAN+rVV10": -0.11, "CCSD(T) on a cluster": 0.0, "HSE06-D3(BJ)": -0.13, "rev-vdW-DF2": -0.16, "RPBE": 0.17, "ωB97M-V": 0.01}, "agreement": "The slab's 4 methods with dispersion lie on both sides of zero, and span 0.17 eV, or 155% of r²SCAN+rVV10's value. RPBE, without dispersion, has the opposite sign to r²SCAN+rVV10.", "zero_point_term_to_add_eV": {"r²SCAN+rVV10": -0.04}}, {"quantity": "reverse barrier, for a part of the step", "definition": "The energy of the saddle less that of the path's end.", "eV": {"r²SCAN+rVV10": 0.16, "CCSD(T) on a cluster": 0.07, "HSE06-D3(BJ)": 0.16, "rev-vdW-DF2": 0.16, "RPBE": 0.17, "ωB97M-V": 0.12}, "agreement": "The slab's 4 methods with dispersion span 0.04 eV, or 25% of r²SCAN+rVV10's value.", "zero_point_term_to_add_eV": {"r²SCAN+rVV10": 0.01}}, {"quantity": "reaction energy", "definition": "The energy of the products apart less that of the reactants apart. It's negative where the step releases energy. The surface after was relaxed from this path's end, and may not be in its lowest form.", "eV": {"r²SCAN+rVV10": -0.27, "CCSD(T) on a cluster": -0.07, "HSE06-D3(BJ)": -0.29, "rev-vdW-DF2": -0.32, "RPBE": 0.0, "ωB97M-V": -0.11}, "agreement": "The slab's 4 methods with dispersion agree on the sign, and span 0.21 eV, or 78% of r²SCAN+rVV10's value.", "zero_point_term_to_add_eV": {"r²SCAN+rVV10": -0.08}}, {"quantity": "reaction energy before anything leaves", "definition": "The energy of the path's end less that of the reactants apart.", "eV": {"r²SCAN+rVV10": -0.27, "CCSD(T) on a cluster": -0.08, "HSE06-D3(BJ)": -0.29, "rev-vdW-DF2": -0.32, "RPBE": 0.0, "ωB97M-V": -0.12}, "agreement": "The slab's 4 methods with dispersion agree on the sign, and span 0.20 eV, or 74% of r²SCAN+rVV10's value.", "zero_point_term_to_add_eV": {"r²SCAN+rVV10": -0.05}}, {"quantity": "desorption energy of what leaves", "definition": "The energy of the products apart less that of the path's end. It includes the surface's relaxation afterwards, and no barrier to it was searched for.", "eV": {"r²SCAN+rVV10": 0.0, "CCSD(T) on a cluster": 0.0, "HSE06-D3(BJ)": 0.01, "rev-vdW-DF2": 0.0, "RPBE": 0.0, "ωB97M-V": 0.0}, "agreement": "The slab's 4 methods with dispersion span 0.01 eV.", "zero_point_term_to_add_eV": {"r²SCAN+rVV10": -0.03}}], "rate_constants": {"about": "log₁₀ of rates in s⁻¹ over one saddle at one site, by harmonic transition-state theory. Each takes its method's energies, and r²SCAN+rVV10's quantum vibrations of the atoms that the zero-point terms cover, with those under 50 cm⁻¹ raised to that. The spread is that of the methods with dispersion. It isn't the whole error, since tunnelling, other paths, anharmonic motion and the other atoms' entropy are left out. None is given where a barrier is too low for the theory, or from a molecule that the method binds by under 3kT. They haven't been checked against measurements, and aren't rates of growth or etching.", "tables": [{"of": "From the gas over the saddle. It's for a free site and an ideal gas at 1 Torr, and holds while adsorbed molecules mostly desorb again. None is given where they would mostly fill the site. That saddle is only a later part's, and an earlier one may lie higher.", "rates": [{"celsius": 400, "log10_per_second": {"r²SCAN+rVV10": null, "CCSD(T) on a cluster": 4.7, "HSE06-D3(BJ)": null, "rev-vdW-DF2": null, "RPBE": 3.3, "ωB97M-V": 4.6}}, {"celsius": 600, "log10_per_second": {"r²SCAN+rVV10": null, "CCSD(T) on a cluster": 4.9, "HSE06-D3(BJ)": null, "rev-vdW-DF2": null, "RPBE": 3.9, "ωB97M-V": 4.8}}]}, {"of": "From the path's start over the saddle. The molecule can desorb instead, so this doesn't rank gases by how readily they react. That saddle is only a later part's, and an earlier one may lie higher.", "rates": [{"celsius": 400, "log10_per_second": {"r²SCAN+rVV10": 12.0, "CCSD(T) on a cluster": null, "HSE06-D3(BJ)": 11.7, "rev-vdW-DF2": null, "RPBE": null, "ωB97M-V": null}}]}]}, "notes": ["Where two minima follow each other on the path, the saddle between them wasn't located. They can differ in conformation or in bonding.", "The first search's path had its top at -0.11 eV from the reactants apart in r²SCAN+rVV10, and a saddle at which none of the step's bonds was clearly changing. So the search was repeated from another seed. That gave a path whose saddles and end reach -0.12 eV, and whose last energy, with any further reactions, is -0.27 eV. It was less sound or not clearly better, so this record gives the first. The first's last energy is -0.27 eV."], "states": {"about": "All of these are r²SCAN+rVV10's, unless a key names another method. An atom's number is its place in the cell, and a bonded neighbour is any atom within about 1.3 times the sum of the covalent radii, which at a saddle can be a mere contact. Energies count from the surface before the step, with any arriving gas far away. An imaginary wavenumber is from DFT's curvature along a direction that the optimiser's model gave, so its size is a lower limit. Stiff vibrations are the harmonic ones above 1300 cm⁻¹, of the atoms around the reacting bonds alone. Bader's charges are left out where their basins were doubtful, and on a slab with covalent bonds between like atoms, where their signs can mislead. Löwdin's are on another scale, and are too positive by the electrons that their orbitals miss, as their mean shows. A slab's gap and edges are those of the whole thin slab at its k-points, surface states and underside included, so they aren't the material's own. Those points omit Γ, so they can overstate even the slab's gap, and serve only to compare states. Where a molecule has no bound empty level, its LUMO is a state of its box. The dipole is the whole cell's, and is positive where its positive end is on top.", "in_order": [{"state": "the surface before the step", "is": "a minimum", "lengths_Å": {"Si11–H159": 1.49}, "stiff_vibrations_per_cm": [2153, 2160], "bonded_neighbours_Å": {"Si11": "H159 1.49, C23 1.97, Si27 2.40, Si12 2.43", "H159": "Si11 1.49"}, "loewdin_charges_e": {"Si11": 0.41, "H159": -0.06, "mean of all atoms": 0.04}, "gap_eV": {"r²SCAN+rVV10": 1.84, "HSE06-D3(BJ)": 2.3}, "band_edges_from_the_vacuum_eV": {"r²SCAN+rVV10": {"highest_filled": -5.36, "lowest_empty": -3.52}, "HSE06-D3(BJ)": {"highest_filled": -5.61, "lowest_empty": -3.31}}, "dipole_e_Å": 0.21}, {"state": "the arriving gas", "is": "a molecule of BH₃", "lengths_Å": {"B161–H162": 1.19}, "stiff_vibrations_per_cm": [2560, 2691, 2692], "bonded_neighbours_Å": {"B161": "H163 1.19, H164 1.19, H162 1.19", "H162": "B161 1.19"}, "loewdin_charges_e": {"B161": 0.02, "H162": 0.06, "mean of all atoms": 0.05}, "homo_lumo_gap_eV": {"r²SCAN+rVV10": 6.27, "HSE06-D3(BJ)": 7.17}}, {"state": "the path's start", "is": "a minimum", "energy_eV": -0.56, "lengths_Å": {"B161–Si11": 2.05, "H162–H159": 0.95, "B161–H162": 1.3, "Si11–H159": 2.2}, "stiff_vibrations_per_cm": [2141, 2233, 2397, 2564, 2647], "bonded_neighbours_Å": {"Si11": "C23 1.98, B161 2.05, Si27 2.41, Si12 2.43", "H159": "H162 0.95, B161 1.28", "B161": "H164 1.19, H163 1.20, H159 1.28, H162 1.30, Si11 2.05", "H162": "H159 0.95, B161 1.30"}, "loewdin_charges_e": {"Si11": 0.49, "H159": 0.25, "B161": -0.64, "H162": 0.25, "mean of all atoms": 0.04}, "gap_eV": {"r²SCAN+rVV10": 1.85, "HSE06-D3(BJ)": 2.31}, "dipole_e_Å": 0.32, "other_bonds_since_the_reactants": "H159–B161 formed"}, {"state": "the saddle", "is": "a saddle", "energy_eV": -0.11, "lengths_Å": {"B161–Si11": 1.95, "H162–H159": 0.75, "B161–H162": 2.58, "Si11–H159": 3.42}, "angles_deg": {"H162–B161–Si11": 116, "H159–Si11–B161": 47, "B161–H162–H159": 77, "Si11–H159–H162": 121}, "imaginary_wavenumber_per_cm": 61, "stiff_vibrations_per_cm": [2157, 2567, 2655, 4358], "bonded_neighbours_Å": {"Si11": "B161 1.95, C23 1.96, Si12 2.42, Si27 2.45", "H159": "H162 0.75", "B161": "H164 1.19, H163 1.19, Si11 1.95", "H162": "H159 0.75"}, "loewdin_charges_e": {"Si11": 0.44, "H159": 0.04, "B161": -0.26, "H162": 0.06, "mean of all atoms": 0.04}, "gap_eV": {"r²SCAN+rVV10": 1.85, "HSE06-D3(BJ)": 2.31}, "dipole_e_Å": 0.21}, {"state": "intermediate 1", "is": "a minimum", "energy_eV": -0.31, "lengths_Å": {"B161–Si11": 1.9, "H162–H159": 0.74, "B161–H162": 3.69, "Si11–H159": 3.64}, "other_bonds_since_the_reactants": "Si27–B161 formed"}, {"state": "the path's end", "is": "a minimum", "energy_eV": -0.27, "lengths_Å": {"B161–Si11": 1.9, "H162–H159": 0.74, "B161–H162": 8.39, "Si11–H159": 8.74}, "stiff_vibrations_per_cm": [2159, 2528, 2616, 4427], "bonded_neighbours_Å": {"Si11": "B161 1.90, C23 1.92, Si12 2.41, Si27 2.71", "H159": "H162 0.74", "B161": "H164 1.20, H163 1.20, Si11 1.90, Si27 2.19", "H162": "H159 0.74"}, "loewdin_charges_e": {"Si11": 0.64, "H159": 0.04, "B161": -0.61, "H162": 0.04, "mean of all atoms": 0.04}, "gap_eV": {"r²SCAN+rVV10": 1.67, "HSE06-D3(BJ)": 2.13}, "dipole_e_Å": 0.11, "other_bonds_since_the_reactants": "Si27–B161 formed"}, {"state": "the surface after the step", "is": "a minimum", "lengths_Å": {"B161–Si11": 1.9}, "stiff_vibrations_per_cm": [2160, 2530, 2617], "bonded_neighbours_Å": {"Si11": "B161 1.90, C23 1.92, Si12 2.41, Si27 2.70", "B161": "H163 1.20, H164 1.20, Si11 1.90, Si27 2.20"}, "loewdin_charges_e": {"Si11": 0.64, "B161": -0.61, "mean of all atoms": 0.04}, "gap_eV": {"r²SCAN+rVV10": 1.67, "HSE06-D3(BJ)": 2.13}, "band_edges_from_the_vacuum_eV": {"r²SCAN+rVV10": {"highest_filled": -5.44, "lowest_empty": -3.77}, "HSE06-D3(BJ)": {"highest_filled": -5.69, "lowest_empty": -3.56}}, "dipole_e_Å": 0.11, "other_bonds_since_the_reactants": "Si27–B161 formed"}, {"state": "the leaving gas", "is": "a molecule of H₂", "lengths_Å": {"H162–H159": 0.74}, "stiff_vibrations_per_cm": [4434], "bonded_neighbours_Å": {"H159": "H162 0.74", "H162": "H159 0.74"}, "loewdin_charges_e": {"H159": 0.04, "H162": 0.04, "mean of all atoms": 0.04}, "homo_lumo_gap_eV": {"r²SCAN+rVV10": 10.91, "HSE06-D3(BJ)": 11.49}}]}, "structures": {"about": "Positions in Å of the reacting groups and the atoms that hold them, with the vacuum along +z. The slab is periodic in its plane, so two bonded atoms may be printed a cell apart. The minima and saddles are r²SCAN+rVV10's.", "the path's start": "Si11 8.24 7.34 14.65; Si12 10.65 7.62 14.90; C23 7.90 5.76 13.50; Si27 7.76 9.50 13.70; H159 8.12 6.45 16.66; B161 7.21 7.31 16.41; H162 7.54 6.54 17.40; H163 6.13 6.85 16.18; H164 7.37 8.37 16.94", "the saddle": "Si11 8.29 7.30 14.63; Si12 10.67 7.62 14.89; C23 7.90 5.75 13.48; Si27 7.76 9.52 13.72; H159 8.14 6.06 17.81; B161 7.17 7.71 16.18; H162 7.61 6.29 18.29; H163 6.06 7.31 16.30; H164 7.57 8.56 16.92", "the path's end": "Si11 8.35 7.15 14.66; Si12 10.71 7.57 14.89; C23 7.93 5.72 13.46; Si27 7.66 9.64 13.83; H159 13.46 9.75 21.25; B161 7.11 8.32 15.50; H162 13.17 9.06 21.26; H163 5.93 8.16 15.37; H164 7.54 8.94 16.43"}, "notes_on_the_results": {"doubts": ["At the path's start Si11–H159 parted already. No saddle was located for that, and one may lie higher.", "One of the potential's lowest adsorbed complexes reacted as DFT relaxed it, by this step or another, so there may be a way with no barrier, or a deeper well before the saddle.", "At the saddle none of the step's own bonds is clearly forming or breaking: each is either well beyond a bond's length or little changed by the unstable mode, in which H163 moves most. So it's either a very loose saddle or that of another motion on the way, such as a group's turning. Values that rest on it are this path's, and a better path may lie lower."]}, "run_times": ["relaxations with the learned potential PET-MAD and D3(BJ) (160 atoms): 36 s on 8 vCPUs (AMD EPYC).", "search for the step's paths with the learned potential PET-MAD and D3(BJ), 2 runs (164 atoms): 2,831 to 13,364 s each on 16 vCPUs (Intel Xeon).", "r²SCAN+rVV10 relaxation in our DFT code, with the learned potential PET-MAD choosing the steps, 9 runs (160 to 164 atoms): 51 to 279 s each on 16 vCPUs (AMD EPYC).", "r²SCAN+rVV10 single point in our DFT code, with a search for lower electronic states, 15 runs (160 to 164 atoms): 89 to 187 s each on 16 vCPUs (AMD EPYC).", "r²SCAN+rVV10 relaxation of a molecule in our DFT code, with the learned potential PET-MAD choosing the steps, 3 runs (2 to 4 atoms): 14 to 28 s each on 8 vCPUs (AMD EPYC).", "r²SCAN+rVV10 single point of a molecule in our DFT code, with a search for lower electronic states, 3 runs (2 to 4 atoms): 15 to 27 s each on 8 vCPUs (AMD EPYC).", "r²SCAN+rVV10 search for saddles and their ends in our DFT code, with the learned potential PET-MAD choosing the steps, 2 runs (164 atoms): 2,704 to 2,717 s each on 16 vCPUs (AMD EPYC).", "rev-vdW-DF2 single point of a molecule in our DFT code, with a search for lower electronic states, 3 runs (2 to 4 atoms): 9 to 19 s each on 8 vCPUs (AMD EPYC, Intel Xeon).", "RPBE single point of a molecule in our DFT code, with a search for lower electronic states, 3 runs (2 to 4 atoms): 6 to 12 s each on 8 vCPUs (AMD EPYC, Intel Xeon).", "HSE06-D3(BJ) single point of a molecule in our DFT code, with a search for lower electronic states, 3 runs (2 to 4 atoms): 10 to 13 s each on 8 vCPUs (AMD EPYC, Intel Xeon).", "ωB97M-V single point of a molecule in our DFT code, with a search for lower electronic states, 3 runs (2 to 4 atoms): 25 to 52 s each on 8 vCPUs (AMD EPYC, Intel Xeon).", "rev-vdW-DF2 single point in our DFT code, with a search for lower electronic states, 2 runs (160 atoms): 76 to 80 s each on 16 vCPUs (AMD EPYC).", "RPBE single point in our DFT code, with a search for lower electronic states, 2 runs (160 atoms): 45 to 57 s each on 16 vCPUs (AMD EPYC).", "HSE06-D3(BJ) single point in our DFT code, with a search for lower electronic states, 2 runs (160 atoms): 24 to 26 s each on one H200.", "ωB97M-V single point in our DFT code, with a search for lower electronic states, 2 runs (160 atoms): 63 to 73 s each on one H200.", "rev-vdW-DF2 single points on 4 structures in our DFT code, with a search for lower electronic states (164 atoms): 367 s on 16 vCPUs (AMD EPYC).", "RPBE single points on 4 structures in our DFT code, with a search for lower electronic states (164 atoms): 340 s on 16 vCPUs (AMD EPYC).", "HSE06-D3(BJ) single points on 4 structures in our DFT code, with a search for lower electronic states (164 atoms): 77 s on one H200.", "ωB97M-V single points on 4 structures in our DFT code, with a search for lower electronic states (164 atoms): 308 s on one H200.", "r²SCAN+rVV10 force constants by finite differences in our DFT code, 9 runs (160 to 164 atoms): 414 to 1,154 s each on 16 vCPUs (AMD EPYC).", "r²SCAN+rVV10 force constants by finite differences in our DFT code, 3 runs (2 to 4 atoms): 33 to 39 s each on 8 vCPUs (AMD EPYC, Intel Xeon).", "rev-vdW-DF2 single points on 3 structures in our DFT code, with a search for lower electronic states (164 atoms): 325 s on 16 vCPUs (AMD EPYC).", "RPBE single points on 3 structures in our DFT code, with a search for lower electronic states (164 atoms): 151 s on 16 vCPUs (AMD EPYC).", "HSE06-D3(BJ) single points on 3 structures in our DFT code, with a search for lower electronic states (164 atoms): 69 s on one H200.", "ωB97M-V single points on 3 structures in our DFT code, with a search for lower electronic states (164 atoms): 201 s on one H200.", "single points of a molecule or a capped cluster in HSE06-D3(BJ), ωB97M-V, r²SCAN+rVV10, in a triple-zeta basis, in our DFT code, 7 runs (2 to 29 atoms): 3 to 43 s each on 8 vCPUs (AMD EPYC).", "CCSD(T) of a molecule or a capped cluster in a triple-zeta basis, with MP2 in a quadruple-zeta one, in our DFT code, 5 runs (25 to 29 atoms): 91 to 215 s each on 32 vCPUs (AMD EPYC).", "CCSD(T) of a molecule or a capped cluster in a triple-zeta basis, with MP2 in a quadruple-zeta one, in our DFT code, 2 runs (2 to 4 atoms): 4 s each on 8 vCPUs (AMD EPYC)."]}